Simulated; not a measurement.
{"formula": "MgHgS2", "space_group": "P3m1", "property": "doping limits", "method": {"name": "r²SCAN supercells of the charged native defects, at one k-point, corrected for their size, and set against HSE06's band edges", "program": "VASP 6.6.1, with our DFT code for the band edges and the permittivity, and pydefect 0.10.1 for the correction", "known_error": "Where two crystals' limits differed by 0.75 eV or more, the one with the lower value had reached the higher measured carrier density in 26 of 26 p-type pairs, mostly against three oxides, and 36 of 47 n-type ones, and in wide gaps the limits can be too hopeful by 0.7 eV or more."}, "notes": ["The limits are from vacancies of Mg, Hg and S; interstitial Mg, Hg and S; the antisites S on Mg, S on Hg, Mg on S and Hg on S. Net charges are in brackets, with any spin. With its electrons paired, each is taken at its usual charges, or, if it has none, at growing charges of both signs, up to one that is too great for it, and beyond 4 only as far as its ions' full charges lead. Unpaired electrons are tried where one of those states has a level for them. A listed state needn't be the defect's stable one anywhere in the gap, and at a high charge may include carriers that the host traps beside it. The supercell has 48 atoms, and its images lie 10.6 Å apart. There, at one mean-value k-point, away from Γ, VASP relaxed 67 defect structures with PBEsol, and then, with r²SCAN, each defect's best at each charge that it held. A relaxation stops, often at its first step in the second functional, once it is predicted to gain under 4 meV more in the first or 8 meV in the second, and that gain is counted. One that runs out of steps may have up to 50 meV left. The size correction (after Kumagai and Oba) uses a static permittivity of 10.0 to 12.1 by axis.", "A limit is the Fermi level at which the first of these native defects costs nothing, and says nothing of whether a dopant dissolves or is shallow."], "caution": "Some of these results are doubtful; see the notes after them.", "structure": {"cell": {"a": 4.108, "c": 6.66}, "sites": [["Mg", "1a", 0, 0, 0], ["Hg", "1b", "1/3", "2/3", 0.4892], ["S", "1a", 0, 0, 0.6309], ["S", "1b", "1/3", "2/3", 0.105]], "relaxed_in": "r²SCAN", "starting_structure": "a calculated one from the Open Quantum Materials Database"}, "values": {"host_band_gap_eV": 1.73, "p_type_limit_above_valence_band_eV": 0.18, "n_type_limit_below_conduction_band_eV": -0.33, "growth_for_these_limits": "the best for each doping"}, "ground_state": {"method": "r²SCAN", "program": "our DFT code", "energy_above_hull_meV_per_atom": 40, "magnetic_order": "none"}, "notes_on_the_results": {"notes": ["Aligned by the mean electrostatic potential, HSE06's valence-band top lies 0.37 eV below r²SCAN's, and its conduction-band bottom 0.20 eV above r²SCAN's, whose gap is 1.16 eV with the supercell's settings. These values leave out spin–orbit coupling, which narrows the ground state's gap by 0.03 eV. The chemical potentials are bounded by the crystal's competing phases, calculated in our DFT code with r²SCAN at 0 K. Any lower form of its own formula is ignored. These energies put the crystal 40 meV per atom above its competing phases of other formulas, so it is taken as level with them, which narrows the chemical potentials' range or fixes them.", "p-type limit: 0.18 eV, counted from the valence-band top into the gap. With the Fermi level there, the S vacancy (2+) costs nothing. By HSE06's edges that is too near the edge to tell whether p-type doping is hindered. This is with chemical potentials, counted from the elements at 0 K, of −3.35 eV for Mg, −0.48 eV for Hg and 0.00 eV for S, in equilibrium with elemental S, solid HgS from the Materials Project and solid MgS from the Materials Project.", "In that growth, with the Fermi level at the valence-band top, the formation energies, in the order in which the donors would pin it, are −0.36 eV for the S vacancy (2+), −0.20 eV for interstitial Hg (2+), −0.12 eV for Hg on S (2+), −0.02 eV for interstitial Mg (2+), 0.18 eV for Hg on S (4+), 0.33 eV for S on Hg (2+), 0.79 eV for Mg on S (4+), 0.69 eV for S on Hg (3+, spin 1/2), 1.64 eV for S on Hg (4+), 0.85 eV for S on Mg (2+), 1.41 eV for Mg on S (2+), 1.03 eV for S on Mg (+, spin 1/2) and 1.18 eV for S on Hg (+, spin 1/2). Where a defect costs more at a greater charge, by these energies it never takes that charge with the Fermi level in the gap. Around the S vacancy (2+), one Mg atom nearby moves 1.3 Å away from the site, and then has 4 S at 2.43 to 2.71 Å.", "n-type limit: −0.33 eV, counted from the conduction-band bottom into the gap, and so inside the band. Only with the Fermi level there would the Mg vacancy (2−) cost nothing. This is with chemical potentials, counted from the elements at 0 K, of −2.87 eV for Mg, 0.00 eV for Hg and −0.48 eV for S, in equilibrium with elemental Hg, solid HgS from the Materials Project and solid MgS from the Materials Project.", "In that growth, with the Fermi level at the conduction-band bottom, the formation energies, in the order in which the acceptors would pin it, are 0.65 eV for the Mg vacancy (2−), 0.73 eV for the Hg vacancy (2−), 1.46 eV for the S vacancy (2−), 2.11 eV for S on Mg (2−), 2.45 eV for interstitial S (2−), 2.60 eV for Hg on S (2−), 1.39 eV for the S vacancy (−, spin 1/2), 3.52 eV for Mg on S (2−), 2.08 eV for Hg on S (−, spin 1/2), 2.09 eV for the Mg vacancy (−, spin 1/2), 2.48 eV for interstitial S (−, spin 1/2), 2.54 eV for S on Mg (−, spin 1/2) and 2.71 eV for Mg on S (−, spin 1/2). Where a defect costs more at a greater charge, by these energies it never takes that charge with the Fermi level in the gap. For Mg on S (4−) and Hg on S (4−) there is only a rough estimate from PBEsol, by which each would pin the Fermi level later. Around the Mg vacancy (2−), its 4 nearest S (at first 2.47 Å away) move by up to 0.1 Å outwards and 0.2 Å inwards.", "S on Mg (4+), S on Mg (3+) and the Hg vacancy (−) are left out, since each doesn't hold that charge here, and takes electrons from the valence band or from distant atoms. S on Mg (4−) and S on Mg (3−) are left out, since each doesn't hold that charge here, and gives electrons to the conduction band or to distant atoms. Whether a defect holds a charge was tested only in PBEsol or r²SCAN, so a state that is left out might be held with the Fermi level between r²SCAN's band edge and HSE06's. Both limits lie beyond r²SCAN's own band edges, so such a state could pin the Fermi level sooner. A hole or an electron in a wide orbital that is made of a band's own states is taken to move with that band's edge from r²SCAN to HSE06. The formation energies above include that change, which is 0.20 eV for the S vacancy (−, spin 1/2) and 0.37 eV for the Mg vacancy (−, spin 1/2).", "The remaining notes are on the crystal's structure and ground state.", "Another structure of this formula, one from Alexandria in space group Pna2_1, lies 5 meV per atom below the crystal.", "Without spin–orbit coupling, a narrow gap in r²SCAN of a compound of Sb, Te, Hg or Tl can be too wide as well as too narrow."]}, "run_times": {"this_property": ["Our DFT code, r²SCAN single point (4 atoms, 144 k-points): 5 s on 4 vCPUs (Intel Xeon).", "Our DFT code, HSE06 single point (4 atoms, 196 k-points): 22 s on 16 vCPUs (Intel Xeon).", "Our DFT code, r²SCAN single point with band energies (4 atoms, 240 k-points, bands at 4 k-points): 5 s on 4 vCPUs (Intel Xeon).", "Our DFT code, r²SCAN DFPT Γ-point phonons, permittivity and Born charges with their ground state (4 atoms, 288 k-points, 1,125-point k-mesh for the density and further k-points of its own for the field's response): 25 s on 16 vCPUs (AMD EPYC).", "pydefect, finite-size charge corrections, 93 runs: 1 to 4 s each on 4 vCPUs, summing to 3.3 min.", "Its runs, timed or not, include those on the perfect crystal, and any on an element, but not those behind its hull of competing phases."]}}